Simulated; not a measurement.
{"formula": "AlTi4N3", "space_group": "P6_3/mmc", "property": "the elastic constants, and the bulk, shear and Young's moduli, in a hybrid", "method": {"name": "small strains in a hybrid, starting from the crystal as relaxed in PBE0", "program": "dft", "run_in": "PBE0", "as_run": ["The DFT code strained the relaxed crystal in PBE0. Its stresses are corrected for a coarse k-mesh by runs of r²SCAN. r²SCAN has next to no gap there, so that correction is rough. With unscreened exchange a metal's shear constants may be further off."], "in_general": "The crystal is strained slightly along each independent direction, in the hybrid that relaxed it and its own magnetic order. Each cell's atoms are relaxed on a coarse k-mesh, and r²SCAN's change of stress on a fine one corrects for that, except in a magnetic or correlated insulator, or where a strain nearly closes r²SCAN's gap. The moduli are Hill's means at 0 K. The DFT code relaxes the crystal and each strained cell's atoms, and gives the stresses. Our own scripts combine them and fit the constants."}, "caution": "Some of these results are doubtful; see the notes after them.", "structure": {"cell": {"a": 2.963, "c": 23.258}, "sites": [["Al", "2c", "1/3", "2/3", 0.25], ["Ti", "4e", 0, 0, 0.1544], ["Ti", "4f", "1/3", "2/3", 0.054], ["N", "2a", 0, 0, 0], ["N", "4f", "1/3", "2/3", 0.6051]], "relaxed_in": "PBE0", "starting_structure": "a measured one from the Crystallography Open Database"}, "values": {"bulk_modulus_in_GPa": 226, "shear_modulus_in_GPa": 164, "Young's_modulus_in_GPa": 396}, "notes_on_the_results": {"notes": ["The DFT code strained the relaxed crystal in PBE0. Its stresses are corrected for a coarse k-mesh by runs of r²SCAN. r²SCAN has next to no gap there, so that correction is rough. With unscreened exchange a metal's shear constants may be further off.", "Elastic constants in GPa (atoms relaxed under strains of about 2%, x along a and y in the plane of a and b): C₁₁ = 448, C₁₂ = 129, C₁₃ = 119, C₃₃ = 406, C₄₄ = 175.", "A polycrystal, by Hill's mean: bulk modulus 226 GPa, shear modulus 164 GPa, Young's modulus 396 GPa, Poisson's ratio 0.21.", "With 162 k-points on the coarse mesh in place of 64, the bulk and shear moduli are 226 and 168 GPa, and single strains' stiffnesses move by up to 5%.", "Held at the hybrid's lattice and not its own, and with its atoms relaxed, r²SCAN gives a bulk modulus of 229 GPa and a shear modulus of 171 GPa."], "on_the_method": {"caveats": ["With 162 k-points on the coarse mesh in place of 64, the bulk and shear moduli are 226 and 168 GPa, and single strains' stiffnesses move by up to 5%."]}}, "run_times": {"this_calculation": ["r²SCAN relaxation in a fixed cell for the elastic constants, 5 runs (16 atoms, 1,083 k-points): from 36 s to 2.8 min (both of those: 5 steps) on 16 vCPUs, summing to 6.7 min.", "PBE0 relaxation in a fixed cell for the elastic constants, 4 runs (16 atoms, 64 k-points): from 2.0 min (7 steps) to 3.4 min (6 steps) on 16 vCPUs (AMD EPYC), summing to 11 min.", "r²SCAN single point for the elastic constants, 8 runs (16 atoms): from 3 s (64 k-points) to 12 s (162 k-points) on 4 vCPUs (AMD EPYC), summing to 52 s.", "r²SCAN single point for the elastic constants, 4 runs (16 atoms, 1,083 k-points): 8 to 27 s each on 16 vCPUs, summing to 67 s.", "PBE0 single point for the elastic constants, 4 runs (16 atoms, 162 k-points): 67 s to 4.6 min each on 16 vCPUs (AMD EPYC), summing to 9.7 min.", "Together these used 7.6 vCPU-hours."]}}